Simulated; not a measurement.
{"series": "On α-AlF₃(01-12) at its fivefold site, a reagent hands one acac to one Al atom, and leaves with one of the surface's halogen atoms", "what_changes": "the reagent", "about": "These values are gathered from the members' own records, and the series may have further members that aren't given here. A pair of members is compared in the methods that have both. The methods disagree on it if two put it in opposite orders, each by more than any stated margin, and it's otherwise too close to tell if one is within that margin. Signs are counted likewise. A percentage is null where the mean size is within the margin. Agreement between methods doesn't show that they're right.", "quantities": [{"quantity": "the reaction energy, in eV", "methods_and_checks": ["A model of a step in thermal atomic layer etching. Materials and reagents are varied systematically, so this pair needn't be a known or workable etch. A star marks what is bound to the surface. Each gas is the one written molecule, though some would condense or form dimers, as those of Al and Ga do strongly. Plane-wave PAW DFT on slabs in the DFT code, with no zero-point terms. A learned potential proposed the structures, r²SCAN+rVV10 converged them, and any other method is a single point on those. This sort missed our check against the temperatures at which chlorosilanes begin to exchange Cl for F on fluoride powders, which tests only an order. Over 14 cases, the path's highest point over the free reagent in r²SCAN+rVV10 put 16 of 22 like pairs (73%) in the measured order, where the mark was 75% and chance gives 50%. No other reagent or sort of surface was tested. Si(CH₃)₄, which doesn't react, lay above SiCl₄ on 5 of the 5 fluorides that have both values, where the mark was 5 of 6. No single step's measured barrier was found. RPBE has no dispersion term, so can put a state that dispersion binds, as it does a large adsorbed molecule, far too high. The methods' agreement is therefore also counted without it. A search with twice the effort and another seed led DFT to a highest saddle or a product over 0.1 eV lower in 8 of 28 repeated cases (by up to 1.19 eV), and to another sort of outcome in 3. On bare oxides alone, it found a lower one in 4 of 7. "], "members": [{"member": "Hacac", "note": "F* + Hacac → acac* + HF. acac is acetylacetonate.", "r²SCAN+rVV10": -1.24, "HSE06-D3(BJ)": -1.21, "rev-vdW-DF2": -1.03, "RPBE": -0.22, "ωB97M-V": -1.32}, {"member": "Sn(acac)₂", "note": "F* + Sn(acac)₂ → acac* + SnF(acac). acac is acetylacetonate. Its own record lists a doubt.", "r²SCAN+rVV10": -1.49, "HSE06-D3(BJ)": -1.47, "rev-vdW-DF2": -1.34, "RPBE": -0.87, "ωB97M-V": -1.5}], "agreement": {"margin": 0.03, "all methods but RPBE": {"on_each_member's_sign": {"agree": 2, "disagree": 0}, "on_each_pair's_order": {"agree": 1, "disagree": 0}}, "all methods": {"on_each_member's_sign": {"agree": 2, "disagree": 0}, "on_each_pair's_order": {"agree": 1, "disagree": 0}}, "HSE06-D3(BJ) against r²SCAN+rVV10": {"on_each_member's_sign": {"agree": 2, "disagree": 0}, "on_each_pair's_order": {"agree": 1, "disagree": 0}, "mean_difference": 0.025, "mean_absolute_difference_as_percent_of_the_mean_size": 1.8, "mean_absolute_difference_in_changes_between_members_as_percent_of_their_mean_size": 4.0}, "rev-vdW-DF2 against r²SCAN+rVV10": {"on_each_member's_sign": {"agree": 2, "disagree": 0}, "on_each_pair's_order": {"agree": 1, "disagree": 0}, "mean_difference": 0.18, "mean_absolute_difference_as_percent_of_the_mean_size": 13.2, "mean_absolute_difference_in_changes_between_members_as_percent_of_their_mean_size": 24.0}, "ωB97M-V against r²SCAN+rVV10": {"on_each_member's_sign": {"agree": 2, "disagree": 0}, "on_each_pair's_order": {"agree": 1, "disagree": 0}, "mean_difference": -0.045, "mean_absolute_difference_as_percent_of_the_mean_size": 3.3, "mean_absolute_difference_in_changes_between_members_as_percent_of_their_mean_size": 28.0}, "RPBE against r²SCAN+rVV10": {"on_each_member's_sign": {"agree": 2, "disagree": 0}, "on_each_pair's_order": {"agree": 1, "disagree": 0}, "mean_difference": 0.82, "mean_absolute_difference_as_percent_of_the_mean_size": 60.1, "mean_absolute_difference_in_changes_between_members_as_percent_of_their_mean_size": 160.0}}}]}